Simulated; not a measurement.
{"formula": "NdCrGe3", "space_group": "P6_3/mmc", "property": "altermagnetism and spin splitting", "method": {"name": "r²SCAN", "program": "our DFT code", "known_error": "Its classing of a given order agreed with a second analysis for all 137 antiferromagnets in our tests, so it is as sure as the calculated order and structure."}, "notes": ["In the calculated order, spins are opposed in half of the Cr–Cr pairs at 2.94 Å. The real crystal's pattern can be another.", "The class leaves out the moments of the 4f electrons that are held in the core, and so holds only while those have no order of their own.", "The remaining notes are on the crystal's structure and ground state.", "Nd is calculated as trivalent, with its 4f electrons held in the core, so their moment and levels are left out. Its PAW file is pslibrary's, regenerated with an added f projector that was set by agreement with VASP.", "r²SCAN puts the magnetic metals Cr, Fe and Co too low in energy beside many of their compounds, so one that has been made can seem unstable, most of all where that element is among its competing phases.", "r²SCAN can give a metal moments that are too large, or that the real one lacks, and can choose the wrong order."], "values": {"is_altermagnet_without_4f_moments": false, "largest_spin_moment_within_a_sphere_without_4f_moments_μB": 2.71, "best_other_order_less_best_altermagnet_meV_per_magnetic_atom": -70}, "structure": {"cell": {"a": 6.15, "c": 5.884}, "sites": [["Nd", "2c", "1/3", "2/3", 0.25], ["Cr", "2a", 0, 0, 0], ["Ge", "6h", 0.8045, 0.609, 0.25]], "relaxed_in": "r²SCAN", "starting_structure": "a measured one from the Crystallography Open Database"}, "ground_state": {"method": "r²SCAN", "program": "our DFT code", "energy_above_hull_meV_per_atom": 50, "magnetic_order_without_4f_moments": "antiferromagnetic"}, "notes_on_the_results": {"notes": ["It isn't an altermagnet, since a translation takes one spin's atoms to the other's, which makes the two spins' bands the same at every k-point. Of the orders that were searched, the best altermagnet lies 70 meV per Cr higher."]}}